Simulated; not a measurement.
{"formula": "Mg2Zn3Ga4", "space_group": "Fmmm", "property": "relaxed structure and formation energy", "method": {"name": "r²SCAN", "program": "dft", "known_error": "On alloys and other crystals with few anions or none in our tests, it missed measured formation enthalpies by 0.05 eV per atom and volumes by 1.5% on average. Its competing phases and elements may have used any of our builds. Put on one zero, their energies agreed within 0.13 meV per atom in nine of ten, but about one magnetic run in fifty ended in another state."}, "notes": ["A learned potential took the relaxation's first steps, and DFT finished it. No distortion of lower symmetry was looked for, except any that an order of spins or orbitals brings, so the crystal may be unstable against one.", "The hull is built from a list of measured and predicted phases of these elements, in the same method. Most of those were relaxed by a learned potential and then loosely by DFT, which in a few left the potential's cell as it was.", "The states at the Fermi level are averaged over about 0.1 eV.", "A label such as Zn1 counts that element's sites, in the structure's order.", "The formation energy is relative to hcp Mg, hcp Zn and α-Ga.", "Our list of phases has no other structure of this formula, so none was compared."], "values": {"formation_energy_eV_per_atom": -0.028, "energy_above_hull_meV_per_atom": 83, "cohesive_energy_eV_per_atom": 2.16, "band_gap_eV": 0.0, "states_at_fermi_level_per_eV_per_atom": 0.31, "unenhanced_sommerfeld_coefficient_mJ_per_K2_per_mol_of_atoms": 0.72, "density_g_per_cm3": 5.66, "volume_Å3_per_atom": 17.07, "magnetic_order": "none", "dimensions_of_bonding": 3, "is_polar": false, "nearest_neighbours_Å": {"Zn–Zn": 2.55, "Ga–Ga": 2.59, "Mg–Zn": 3.02}, "neighbours": {"Mg": "6 Zn (4 at 3.02 and 2 at 3.04 Å), 8 Ga (4 at 3.03, 2 at 3.09 and 2 at 3.12 Å) and 1 Mg at 3.25 Å", "Zn1": "4 Zn at 2.55 Å, 4 Ga at 2.75 Å and 4 Mg at 3.04 Å [icosahedron]", "Zn2": "4 Zn (2 at 2.55 and 2 at 2.57 Å), 4 Ga at 2.80 Å and 4 Mg at 3.02 Å [icosahedron]", "Ga": "6 Ga at 2.59 to 3.29 Å, 3 Zn (1 at 2.75 and 2 at 2.80 Å) and 4 Mg (2 at 3.03, 1 at 3.09 and 1 at 3.12 Å)"}, "lowest_mixture_of_other_formulas": [{"formula": "Mg2Ga5", "space_group": "I4/mmm", "share_of_atoms": 0.566, "formation_energy_eV_per_atom": -0.137, "structure_is_from": "the Materials Project"}, {"formula": "Mg2Zn11", "space_group": "Pm-3", "share_of_atoms": 0.394, "formation_energy_eV_per_atom": -0.084, "structure_is_from": "the Materials Project"}, {"formula": "Ga", "share_of_atoms": 0.04}], "energy_above_that_mixture_meV_per_atom": 83}, "structure": {"cell": {"a": 5.149, "b": 8.813, "c": 13.539}, "sites": [["Mg", "8i", 0, 0, 0.38], ["Zn", "4a", 0, 0, 0], ["Zn", "8e", 0.25, 0.25, 0], ["Ga", "16m", 0, 0.16, 0.1743]], "relaxed_in": "r²SCAN", "before_relaxation": {"source": "a calculated one from the Alexandria database", "space_group": "Fmmm", "cell": {"a": 5.166, "b": 8.96, "c": 13.915}, "sites": [["Mg", "8i", 0, 0, 0.3819], ["Zn", "4a", 0, 0, 0], ["Zn", "8e", 0.25, 0.25, 0], ["Ga", "16m", 0, 0.1573, 0.1761]]}}, "notes_on_the_results": {"notes": ["The relaxed crystal is itself among the listed phases, one from Alexandria.", "No lower state came from starting with parallel spins."]}, "run_times": {"relaxation_and_ground_state": ["The learned potential PET-MAD, first guess at the structure, which DFT may not use (9 atoms): 15 s on 4 vCPUs (AMD EPYC).", "r²SCAN single point, 5 runs (9 atoms): from 13 s (63 k-points, spin-polarised) to 23 s (576 k-points) on 4 vCPUs (AMD EPYC), summing to 86 s.", "r²SCAN relaxation, 2 runs (9 atoms, 7 steps): 9 s (240 k-points) and 17 s (576 k-points) on 16 vCPUs (AMD EPYC).", "r²SCAN single point with band energies (9 atoms, 300 k-points, bands at 254 k-points): 7 s on 16 vCPUs (AMD EPYC).", "Together these used 16 vCPU-minutes."]}}